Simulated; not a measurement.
{"formula": "Ag3Ga(PO4)2", "space_group": "C2/m", "property": "point defect", "of": {"defect": "Ga vacancy"}, "method": {"name": "r²SCAN supercell at one k-point, searched from several starting structures in PBEsol, corrected for its size, and set against HSE06's band edges", "program": "VASP 6.6.1, with our DFT code for the band edges and the permittivity, and pydefect 0.10.1 for the correction"}, "notes": ["Charges from +1 to −3 were calculated, in a supercell of 112 atoms whose images lie 10.7 Å apart. There, at one mean-value k-point, away from Γ, VASP relaxed 18 defect structures with PBEsol, and then, with r²SCAN, the best at each charge that the defect held. A relaxation stops, often at its first step in the second functional, once it is predicted to gain under 4 meV more in the first or 8 meV in the second, and that gain is counted. One that runs out of steps may have up to 50 meV left. The size correction (after Kumagai and Oba) uses a static permittivity of 9 to 21 by axis.", "The remaining notes are on the crystal's structure and ground state.", "r²SCAN puts Cu's and Ag's filled d levels too high, so such a compound's gap is typically 0.8 to 1.5 eV too narrow, and can close."], "caution": "Some of these results are doubtful; see the notes after them.", "values": {"stable_charges": null, "transition_levels": null, "formation_energy_with_fermi_level_at_valence_band_top_eV": null, "formation_energy_with_fermi_level_in_mid_gap_eV": null}, "structure": {"cell": {"a": 8.454, "b": 5.277, "c": 7.443, "beta": 95.47}, "sites": [["Ag", "2a", 0, 0, 0], ["Ag", "4i", 0.3493, 0, 0.8403], ["Ga", "2c", 0, 0, 0.5], ["P", "4i", 0.3351, 0, 0.3042], ["O", "4i", 0.2215, 0, 0.4496], ["O", "4i", 0.2455, 0, 0.1132], ["O", "8j", 0.055, 0.2632, 0.6851]], "relaxed_in": "r²SCAN", "starting_structure": "a calculated one, made by putting other elements into a structure from the Materials Project or the Crystallography Open Database and relaxing it with the learned potential PET-OMat"}, "ground_state": {"method": "r²SCAN", "program": "our DFT code", "energy_above_hull_meV_per_atom": 14, "magnetic_order": "none"}, "notes_on_the_results": {"notes": ["The band edges are HSE06's, by our DFT code, 3.2 eV apart. Aligned by the mean electrostatic potential, HSE06's valence-band top lies 0.87 eV below r²SCAN's, and its conduction-band bottom 0.33 eV above r²SCAN's, whose gap is 1.97 eV with the supercell's settings. Unless it is said below, a deep level stays put while those edges move, so its depth changes by that edge's shift.", "The defect's levels aren't settled, since at a charge of +1, 0 and −3 the whole cell rearranged. Started from the same rearrangement, the perfect supercell falls by 0.72 eV in PBEsol, so at the search's rough settings the crystal itself isn't stable.", "The study goes on without counting those runs of the defect, so none of the numbers below is settled. That leaves no calculated state at a charge of +1, 0 and −3, though one there may be stable. It may lie far lower, so any formation energy below may be far too high, and any charge beyond those that were calculated is a guess. Started from the distortion around one of the defect's states, the perfect supercell falls by 0.72 eV in PBEsol, and each state's energy may hold a gain of that kind. As the Fermi level rises through the gap, the defect's charge goes from 0 to −1. (0/−1) isn't settled: at a charge of 0, a state that holds its hole may be missing. It isn't known whether the defect can turn positive.", "At a charge of −1, one Ag atom nearby moves 3.8 Å, into the empty site, and then has 6 O at 2.06 to 2.50 Å.", "Formation energy, not settled: 2.12 eV with the Fermi level in mid-gap (3.54 eV or less at the valence-band top and 0.54 eV at the conduction-band bottom), under the conditions of growth that favour the defect most, with a chemical potential, counted from the element at 0 K, of −4.14 eV for Ga, in equilibrium with O₂ gas at 1000 K and 1 bar, solid Ag₃PO₄ (structure by analogy), solid GaPO₄ from the Materials Project and solid AgGaP₂O₇ (structure by analogy). Under the conditions that favour it least, it costs 0.14 eV more. These energies put the crystal 14 meV per atom above its competing phases of other formulas, which is within the functional's error, so it is taken as level with them, which narrows the chemical potentials' range or fixes them.", "At a charge of +1, 0, −1 and −3 at least one starting structure didn't settle, or rearranged the whole cell, and is left out. At a charge of −1 or above, the vacancy's holes can bond the anions around it in many ways. So further starting structures brought those anions together, or moved one towards the empty site. The most promising new structures, if any, were also relaxed in r²SCAN, and count where it finds them clearly lower. A still lower one isn't ruled out. Not every starting structure settled in the search for a distortion that traps a hole at a charge of −1, so a lower state at a charge of 0 may have been missed.", "These further numbers aren't settled. States at a charge of +1, 0 and −3 aren't counted, since the whole cell rearranged. If they are counted, then by r²SCAN's own states, at +1, 0, −1 and −3, (0/−1) lies 0.20 eV above the valence-band top, (−1/−3) lies 1.04 eV below the conduction-band bottom and the uncounted state at a charge of +1 misses being stable by 0.05 eV. A carrier in a wide orbital is counted from its band edge there, and moves with it from r²SCAN to HSE06. The energy of so spread a hole depends on the cell. At its one k-point, the perfect crystal's highest filled level lies 0.05 eV below the valence-band top. A rearranged cell's energy may include the 0.72 eV that the perfect supercell gains too.", "At a charge of −1 it has in effect become Ag on Ga's site beside a vacancy of Ag. No barrier to that change was calculated, so a plain vacancy may persist, with other levels. Only the nearest neighbours are listed, so longer bonds may be left out."], "on_the_method": {"known_error": "This sort of defect wasn't checked systematically, but donors' levels deeper than 0.1 eV were 0.4 eV from measured ones on average, and anion vacancies' 0.6 eV; formation energies were 0.5 eV off for Schottky and Frenkel pairs, nearly all in halides, and a like calculation of neutral oxygen vacancies was 0.8 eV off."}}, "run_times": {"this_property": ["Our DFT code, r²SCAN single point (14 atoms, 63 k-points): 8 s on 4 vCPUs (AMD EPYC).", "Our DFT code, HSE06 single point with band energies (14 atoms, 63 k-points, bands at 1 k-point): 60 s on 16 vCPUs (AMD EPYC).", "Our DFT code, r²SCAN single point with band energies (14 atoms, 147 k-points, bands at 4 k-points): 8 s on 4 vCPUs (AMD EPYC).", "Our DFT code, r²SCAN DFPT Γ-point phonons, permittivity and Born charges with their ground state (14 atoms, 96 k-points, further k-points of its own for the field's response): 43 s on 16 vCPUs (AMD EPYC).", "pydefect, finite-size charge corrections, 24 runs: 2 to 3 s each on 4 vCPUs, summing to 58 s.", "Its runs, timed or not, include those on the perfect crystal, and any on an element, but not those behind its hull of competing phases."]}}